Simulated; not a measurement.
{"property": "migration barrier of a dopant or an impurity", "host": "TiO2", "host_structure": "rutile", "guest": "He", "defect": "interstitial He", "charge": 0, "unpaired_electrons": 0, "choice_of_charge": "Only this charge was tried. It needn't be the stable one at a given Fermi level.", "definition": "The highest point of the lowest path that was found on which the guest can travel without end in at least one direction, counted from the defect's lowest form (a form is a relaxed local minimum), at a fixed charge and spin. As for diffusion in equilibrium, the path needn't pass through that form, though a guest that starts there has to get out of it first. The guest may take a host atom's site while that atom stays beside it (within 3.3 Å for the lowest form, unless the path has a lower one, and about 4.5 Å on the way, or 0.3 Å more in the larger cell). It leaves out the energy to form the defect, and any trapping at others.", "method": "Plane-wave PAW DFT in our DFT code, on the host's r²SCAN lattice, with the supercell fixed and all atoms free. Forms were relaxed from many starts and joined by climbing-image elastic bands, in r²SCAN at 420 eV, in 72 sites with one mean-value k-point. The search then went on from its low forms and hops in 270 sites with one mean-value k-point. In all it took 43 relaxations and 21 bands in r²SCAN. r²SCAN's barrier is from single points on the deciding structures, at 520 eV with 2×2×2 k-points. HSE06's adds to each of those the change from r²SCAN to HSE06 in the 72-site cell, where both relaxed the forms and the bands. HSE06 had no search of its own. The barrier has no spin polarisation. Single points at 420 eV, with the searches' k-points, then tested the lowest form and the highest saddle against r²SCAN's triplet and, if that lay under 2.5 eV above, against a start with opposite spins. Warnings about magnetism can come from those. There is no zero-point, thermal, spin–orbit or added dispersion term.", "known_errors": "Against measured barriers of interstitials, r²SCAN missed 13 in covalent semiconductors, mostly silicon, by 0.11 eV on average (at worst 0.75 too low); 5 of H, Li and He in TiO₂, SnO₂ and In₂O₃ by 0.42 eV on average (at worst 1.15 too low); and 10 loosely measured ones, most in nitrides, by 0.43 eV on average (at worst 1.15 too low). HSE06 did about as well. None was of a halogen or in HfO₂, ZrO₂ or Al₂O₃, and a measured barrier can include trapping or be along a harder direction. The search can miss a lower form or path. A second one, with other random starts and twice the effort, moved 3 of 97 barriers by over 0.1 eV. VASP, on the same structures, came within 0.02 eV of 18 r²SCAN barriers of closed-shell defects in hosts with a gap, on average, and 0.11 at worst.", "migration_barrier_eV": {"r2SCAN": 0.09, "HSE06": 0.07}, "r2SCAN_barrier_is_for_travel": "along [0 0 1]", "directions": {"about": "These are r²SCAN's as relaxed, and those by extent count from form A. Directions and planes are in the conventional cell, and stand for their equivalents, which together may span more dimensions than one path does. All but the lowest had a lighter search, and so are upper bounds.", "r2SCAN_barriers_by_extent_of_travel_eV": {"along [0 0 1]": 0.09, "in all three dimensions": 1.19}}, "path": {"about": "Structures and energies here are r²SCAN's as relaxed, before the final single points, and energies count from form A. A letter stands for all of a form's copies by symmetry, and a hop may be taken either way. Up to five of the lowest forms are listed, with those on the path. Other atoms than those named may lie well off their sites.", "forms": {"A": {"r2SCAN_energy_eV": 0.0, "is": "He between the sites. Nearest to the guest are 2 O at 1.94 Å and 4 O at 2.20 to 2.21 Å."}}, "hops": [{"hop": 1, "between": ["A", "A"], "largest_moves": "He by 1.5 Å", "r2SCAN_energies_along_it_eV": [0.0, 0.07, 0.09, 0.07, 0.0], "is_the_highest": true}], "a_sequence_of_hops_that_repeats": [1], "at_the_highest_saddle": "Nearest to the guest are 4 O at 1.99 Å."}, "r2SCAN_as_relaxed_by_sites_in_the_supercell_eV": {"72": 0.09, "270": 0.09, "72, for the larger cell's form and saddle": 0.09}, "structures": {"about": "The cells are the host's r²SCAN ones. The atoms are those within 4.5 Å of the guest, in Å from it, as r²SCAN relaxed them. The saddle needn't lie beside the lowest form.", "space_group": "P4_2/mnm (136)", "conventional_cell_ang": [[4.597, 0.0, 0.0], [0.0, 4.597, 0.0], [0.0, 0.0, 2.953]], "supercell_ang": [[13.791, 0.0, 0.0], [0.0, 13.791, 0.0], [0.0, 0.0, 14.767]], "lowest_form": ["He 0.00 0.00 0.00", "O -1.05 -1.63 0.00", "O 1.05 1.62 0.00", "O -1.38 0.90 -1.46", "O -1.38 0.90 1.46", "O 1.39 -0.90 -1.46", "O 1.39 -0.90 1.46", "Ti -2.43 0.01 0.00", "Ti 2.43 -0.01 0.00", "Ti 0.05 2.33 -1.45", "Ti -0.04 -2.34 1.45", "Ti -0.04 -2.33 -1.46", "Ti 0.05 2.34 1.46", "O -0.91 3.20 0.00", "O 0.91 -3.20 0.00", "O -0.90 -1.41 -2.94", "O 0.91 1.41 -2.94", "O -0.90 -1.41 2.95", "O 0.90 1.41 2.95", "O -3.21 -0.88 -1.49", "O -3.21 -0.88 1.49", "O 3.22 0.88 -1.49", "O 3.22 0.88 1.49", "Ti -2.23 0.04 2.93", "Ti 2.23 -0.03 2.93", "Ti -2.24 0.04 -2.93", "Ti 2.24 -0.04 -2.93", "O -3.71 1.39 0.00", "O 3.71 -1.40 0.00", "O -1.39 -3.76 -1.50", "O 1.39 3.76 -1.50", "O -1.39 -3.76 1.50", "O 1.39 3.76 1.50", "O -0.89 3.21 -2.96", "O 0.89 -3.21 -2.96", "O -0.89 3.21 2.96", "O 0.90 -3.21 2.96"], "highest_saddle": ["He 0.00 0.00 0.00", "O -1.01 1.54 0.76", "O -1.54 -1.01 -0.76", "O 1.01 -1.54 0.76", "O 1.54 1.01 -0.76", "Ti -2.42 -0.04 0.74", "Ti 2.42 0.04 0.74", "Ti -0.03 2.42 -0.75", "Ti 0.03 -2.42 -0.75", "O -1.37 -0.87 2.18", "O -0.87 1.37 -2.18", "O 0.87 -1.37 -2.18", "O 1.37 0.87 2.18", "Ti 0.06 -2.25 2.17", "Ti -0.06 2.25 2.17", "Ti -2.25 -0.05 -2.17", "Ti 2.25 0.05 -2.17", "O -0.90 -3.21 0.75", "O -3.21 0.90 -0.75", "O 0.90 3.21 0.75", "O 3.21 -0.90 -0.75", "O -3.23 0.88 2.23", "O -0.88 -3.23 -2.23", "O 3.23 -0.88 2.23", "O 0.88 3.23 -2.23", "O -1.40 -0.91 -3.69", "O 0.91 -1.40 3.69", "O -0.91 1.40 3.69", "O 1.40 0.91 -3.69", "O -3.74 -1.39 0.75", "O 1.39 -3.74 -0.75", "O -1.39 3.74 -0.75", "O 3.74 1.39 0.75", "Ti 2.29 0.03 3.69", "Ti -2.29 -0.03 3.69", "Ti -0.03 2.29 -3.70", "Ti 0.03 -2.29 -3.70"]}, "warnings_in_any_run_including_those_set_aside": {"cutoff_below_recommended": "The cutoff of 420 eV is below the recommended 700 eV.", "neb_end_point": "The last end point has a residual force of 0.0659 eV/Å, so the barrier from this end point is underestimated.", "barrier_in_doubt": "Irregular forces or failed SCFs left it unclear whether the highest-energy image is a first-order saddle point.", "lost_moment": "An atom or the cell lost its initial magnetic moment.", "no_starting_moments": "The calculation may have missed a lower-energy magnetic state."}, "run_times": ["a first look at one charge, with several r²SCAN relaxations side by side, in our DFT code (73 atoms): 112 s on 16 vCPUs (AMD EPYC).", "a stretch of the search, which is many r²SCAN relaxations and elastic bands, in our DFT code, 2 runs (73 to 271 atoms): 1,639 to 7,172 s each on 16 vCPUs (AMD EPYC).", "r²SCAN single point, in our DFT code, 2 runs (73 atoms): 18 s each on 16 vCPUs (AMD EPYC).", "r²SCAN single point, at the higher cutoff and on the finer mesh, in our DFT code, 2 runs (271 atoms): 289 to 449 s each on 16 vCPUs (AMD EPYC).", "relaxations in r²SCAN and then in HSE06, in our DFT code (73 atoms): 123 s on 16 vCPUs (AMD EPYC).", "elastic bands in r²SCAN and then in HSE06, with their ends' relaxations, in our DFT code (73 atoms): 440 s on 16 vCPUs (AMD EPYC).", "HSE06 single point, in our DFT code (73 atoms): 84 s on 16 vCPUs (AMD EPYC).", "r²SCAN single points that test a closed shell against spin-polarised states, in our DFT code, 3 runs (73 to 271 atoms): 34 to 792 s each on 16 vCPUs (AMD EPYC)."]}